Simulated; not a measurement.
{"formula": "CrPt8Zn2", "space_group": "C2/m", "property": "altermagnetism and spin splitting", "method": {"name": "r²SCAN", "program": "dft", "known_error": "Its classing of a given order agreed with a second analysis for all 137 antiferromagnets in our tests, so it is as sure as the calculated order and structure."}, "notes": ["The values leave out spin–orbit coupling.", "The remaining notes are on the crystal's structure and ground state.", "r²SCAN puts the magnetic metals Cr, Fe and Co too low in energy beside many of their compounds, so one that has been made can seem unstable, most of all where that element is among its competing phases.", "r²SCAN can give a metal moments that are too large, or that the real one lacks, and can choose the wrong order."], "structure": {"cell": {"a": 13.984, "b": 3.933, "c": 6.188, "beta": 106.57}, "sites": [["Cr", "2a", 0, 0, 0], ["Pt", "4i", 0.0957, 0, 0.4503], ["Pt", "4i", 0.1802, 0, 0.9206], ["Pt", "4i", 0.3605, 0, 0.8082], ["Pt", "4i", 0.4528, 0, 0.2745], ["Zn", "4i", 0.2749, 0, 0.3582]], "relaxed_in": "r²SCAN", "starting_structure": "a calculated one from the Alexandria database"}, "values": {"is_altermagnet": false, "largest_spin_moment_within_a_sphere_μB": 3.16}, "ground_state": {"method": "r²SCAN", "program": "dft", "energy_above_hull_meV_per_atom": 51, "magnetic_order": "antiferromagnetic"}, "notes_on_the_results": {"notes": ["In the calculated order, spins are opposed in all of the Cr–Cr pairs at 3.93 Å. The real crystal's pattern can be another.", "It isn't an altermagnet, since a translation takes one spin's atoms to the other's, which makes the two spins' bands the same at every k-point. None of the orders that were searched is one."]}}